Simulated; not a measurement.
{"formula": "CsK2InO3", "space_group": "C2/m", "property": "effective masses", "method": {"name": "r²SCAN without spin–orbit coupling or phonons, as the bare bands' conductivity masses, averaged over each edge's carriers at 300 K", "program": "The DFT code and BoltzTraP2 26.3.1", "known_error": "We have no test on bands as narrow as its holes', whose masses depend strongly on the functional, and whose real carriers often hop as small polarons, while in our tests the electrons' masses of 12 semiconductors were 8% off HSE06's."}, "notes": ["A carrier's mass is the harmonic mean over directions.", "The distance to the next band is the least at one k-point, among the states within 0.1 eV of the edge.", "Coordinates of k are in the reciprocal axes of the conventional cell.", "The remaining notes are on the crystal's structure and ground state.", "The gap in r²SCAN is typically 20 to 30% too narrow, by our tests."], "caution": "Some of these results are doubtful; see the notes after them.", "values": {"electron_mass_mₑ": 0.45, "electron_masses_by_direction_mₑ": {"at 8° from [101]": 0.41, "along b": 0.43, "at 5° from [10−1]": 0.5}, "electron_density_of_states_mass_mₑ": 0.44, "effective_density_of_conduction_states_at_300_K_per_cm3": 7.3e+18, "conduction_bottom_at": "Γ", "distance_to_the_next_conduction_band_eV": 2.42, "hole_mass_mₑ": 13, "hole_masses_by_direction_mₑ": {"at 10° from [10−1]": 11, "along b": 12, "at 7° from [101]": 17}, "hole_density_of_states_mass_mₑ": 15, "effective_density_of_valence_states_at_300_K_per_cm3": 1.4e+21, "valence_top_at": "Γ", "distance_to_the_next_valence_band_eV": 0.01}, "structure": {"cell": {"a": 7.341, "b": 12.133, "c": 6.945, "beta": 99.05}, "sites": [["Cs", "4g", 0, 0.1907, 0], ["K", "4h", 0, 0.2514, 0.5], ["K", "4i", 0.3763, 0, 0.1527], ["In", "4i", 0.1878, 0, 0.6346], ["O", "4i", 0.0953, 0, 0.3296], ["O", "8j", 0.1774, 0.3624, 0.2515]], "relaxed_in": "r²SCAN", "starting_structure": "a calculated one, made by putting other elements into a structure from the Materials Project or the Crystallography Open Database and relaxing it with the learned potential PET-OMat"}, "ground_state": {"method": "r²SCAN", "program": "dft", "energy_above_hull_meV_per_atom": 25, "magnetic_order": "none"}, "notes_on_the_results": {"notes": ["HSE06 puts the valence top near k = (0.71, 0, −0.33), so the holes' masses may differ from these."]}, "run_times": {"this_property": ["r²SCAN single point with band energies, 5 runs (14 atoms, 36 k-points): from 8 s (bands at 63 k-points) to 15 s (bands at 288 k-points) on 16 vCPUs (AMD EPYC), summing to 58 s.", "r²SCAN single point with band energies (14 atoms, 36 k-points, bands at 5 k-points): 20 s on 4 vCPUs (Intel Xeon).", "BoltzTraP2, band interpolation and Boltzmann transport (14 atoms, 10 bands, 477 irreducible k-points): 29 s on 4 vCPUs (AMD EPYC).", "Together these used 19 vCPU-minutes."]}}